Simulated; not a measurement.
{"title": "A matched pair for the selective deposition of Ru: Ru(EtCp)₂, with BuSH as the inhibitor, on Ru(10-10) and on SiOCH", "precursor": "Ru(EtCp)₂ [bis(ethylcyclopentadienyl)ruthenium]", "inhibitor": "BuSH [butanethiol]", "series": ["Selective deposition: Ru(EtCp)₂ [bis(ethylcyclopentadienyl)ruthenium], after BuSH [butanethiol], on two surfaces. The first is each member in turn, and the second is methylated amorphous SiO₂ (a model of SiOCH), with 2.8 Si–CH₃ and 1.4 OH per nm²"], "method": "Plane-wave PAW DFT, on periodic slabs. Learned potentials quenched any glass and proposed the poses and paths, and r²SCAN+rVV10 refined the lowest, so it gives the structures, bond lengths and charges. The other functionals' energies are single points on those structures, with hybrids only where the slab has a gap. A lower pose or path may exist, and only a few sorts of first reaction were searched. On a layer those were up to three sorts at what is left of the surface, and one attack on the inhibitor.", "known_errors": "Such calculations failed our test of whether they predict a measured selectivity. A kinetic rule, which we fixed beforehand, turned their energies into a call of growth on one surface, on the other, or with no selectivity. It was right for 22 of 50 published cases (44%), where always saying “no selectivity” is right for 25. Of the 25 selective cases it got 6 and had 3 backwards, and it called 9 of the other 25 selective. Where all the functionals agreed it was right for 19 of 38. On 24 further cases it got 11, as does that same guess. This tests the slabs, the energies and that rule together, and says nothing of any one energy's accuracy. The simpler comparisons of rates that are given here weren't tested themselves, and neither they nor the methods' agreement should be read as a forecast of whether or where a film grows. Each surface is one small, ideal patch, which is taken to stay as it is. A rate is that of the most reactive site that was found, however scarce, so a face with few such sites can seem as reactive as one with many. Steps, grain boundaries, dirt, later reactions, the precursor's decomposition in the gas and the growth of nuclei are left out, so a ratio of first steps' rates isn't a film's selectivity. This method's transition states missed our check against measurements: r²SCAN+rVV10 put 18 of 19, mostly of small molecules on silicon and metals, lower against the gas than experiments do, and was off by 0.38 eV on average (76% of their mean size, or 3.7 decades in a rate at 250 °C), and rev-vdW-DF2 by 0.30 eV (59%). A second check judged r²SCAN+rVV10's mean errors by pass marks that we fixed beforehand. Its measurements are mostly of small molecules, and its desorptions mostly of weakly bound ones, near 200 K. The 55 free-energy barriers to desorption from metals were 22% off, mostly too high, which passes, but is no better than guessing one value for all (rev-vdW-DF2 was 30% off, mostly too low, and misses). Without Au and Ag r²SCAN+rVV10's error is 32%, which would miss. The 31 on bare oxides and graphite were 18% off, which passes (rev-vdW-DF2 was 29% off, and misses). The 20 prefactors of desorption were 1.5 decades off, mostly too high, which only just passes, but is no better than guessing one value for all. The 16 free-energy barriers to a first reaction on metals were 26% off, mostly too low, which misses (rev-vdW-DF2 was 26% off, mostly too low, and misses). The 14 free-energy barriers to a layer's decomposition on metals were 51% off, mostly too high, which misses, and is no better than guessing one value for all (rev-vdW-DF2 was 50% off, and misses). The worst was four times too high, in a perfect layer that left its fragments no free site, and 3 more layers gave no value. The 10 chances that a precursor reacts at a collision were 4.2 decades off, too high in 8, which misses, and is no better than guessing one value for all (rev-vdW-DF2 was 4.0 decades off, too high in 8, and misses). About half of those references are our estimates from the dose that saturates a face, whereas the calculation is for its best site. The 12 chances that H₂ or CH₄ reacts at a collision with a metal were 1.6 decades off, too high in 12, which passes (rev-vdW-DF2 was 1.0 decades off, too high in 10, and passes). The 43 full layers' densities were 27% off, which misses. On metals the outcome was right for 42 of 43 molecules that react on heating, and 18 of 27 that leave whole, which misses. Another 5 of its slowest cases hadn't ended. No rate was checked for a precursor of Mo, Ru or Hf, on a native oxide, or for any precursor on a layer. The SiOCH slab may not be in its lowest form. ", "definitions": "Energies are electronic ones, in eV, with no zero-point term. A binding energy, a top and a reaction energy count from the surface and the molecule apart, and are negative where they lie lower. A reaction's top is its highest saddle, or what stands in for one, and its products may lie higher still. Its barrier is that top above the whole molecule's bound state, as it's given. No barrier was searched between that state and the gas or a path's start, so the desorption barrier is taken as the binding's size. A reaction's values are those of the site where its path was followed, and its product may lie lower at another. A table of the fastest reaction's rates takes each method's own fastest at each temperature. But on a layer each reaction's way in from the gas was followed too, and gives the top where it's the harder step. A layer's loss counts from the intact layer, with any co-reactant apart. It's that of one of the better-held molecules, so a weaker one may go sooner, and the last ones later. A method that has no value for it is given r²SCAN+rVV10's in the fates. Those and the uptakes are a freshly dosed layer's, before any co-reactant. A star marks what is bound to the surface, and ·H a molecule or ligand that has taken up a hydrogen.", "rates": {"about": "Rates are by transition-state theory, from each named method's energies on r²SCAN+rVV10's structures, with a value for each temperature. The spread is the range of the methods' logarithms. rev-vdW-DF2 and optB88-vdW are close kin, so their agreement shows little. Gases are ideal, with their translation, rigid rotation, symmetry number and spin. Calculated vibrations are r²SCAN+rVV10's harmonic ones, of the whole molecule and of the surface's light atoms that it engages. A small imaginary one counts as real, and any under 50 cm⁻¹ is raised to that. Estimated vibrations come from a rule of ours, which turns a gas's rigid motions into soft vibrations and is fitted to calculated ones, so their prefactors are only typical ones. On 919 calculated states, most of them outside that fit, it misses the free energy's thermal part by 12% on average (about 13-fold in a rate at 280 °C), and by far more with bulky ligands, so it's shifted to match a like calculated state where there is one. For a bulky precursor that is bonded or reacting on an insulator's layer, that shift instead comes from fits of ours to how tightly its structure is held, made on about 4,000 calculated states. With each face left out in turn, they miss those states' thermal part by 5% on average (about threefold in a rate at 250 °C). They're less sure in the most crowded states, and at a top that is no saddle. On a conductor's layer the same fits are used, and are less sure, since they were made on insulators. They're corrected there by half of their mean miss on the clean face, for that precursor or else for others. Every site is taken to cover 0.2 nm², to match the calculated one, to ignore its neighbours and to trap each molecule that strikes it while it's empty. Desorption follows from that by detailed balance. “At once” marks a constant over kT/h, about 10¹³ s⁻¹, where this theory fails and no spread is given. A reaction's rate is how fast an unreacted site is converted for good, if that were its only reaction. A product can fall back until its by-product leaves, or until a further step uses it up, which is assumed to take a second. Only the time that a site spends unreacted is counted, so a rate can exceed that step's. A reaction with no barrier, whose product lies below the bound molecule, is taken straight from the gas, with no wait as that molecule, so its rate is an upper limit. A layer's group that leaves as a molecule counts as lost only once it's in the gas. An H atom that splits off an arriving molecule on a metal is assumed not to return. The rate includes the wait for a molecule, so it can't exceed the collisions, and methods that all reach that limit may still differ on the barrier. Tunnelling, other conformers and a weakly bound molecule's free gliding are left out, so the spread isn't the whole error. These are single steps on an ideal face, and not rates of growth.", "celsius": [150, 250, 350], "pressures_Pa": {"precursor": 10, "inhibitor": 100}}, "surfaces": {"Ru(10-10)": {"is": "bare Ru(10-10)", "note": "In r²SCAN+rVV10 this slab is slightly lower with weak magnetic moments, which are probably an artefact of the functional.", "work_function_eV": {"r²SCAN+rVV10": 4.86}}, "SiOCH": {"is": "methylated amorphous SiO₂ (a model of SiOCH), with 2.8 Si–CH₃ and 1.4 OH per nm²", "note": "This is one patch of 1.5 nm² of one glass, whose sites differ from each other and from other patches'. It has strained small rings, and hollows about 5 Å deep. Its methyls are all on top, where a real low-k film also has them inside, and often pores.", "slab's_band_edges_from_the_vacuum_eV": {"r²SCAN+rVV10": {"highest_filled": -7.73, "lowest_empty": -1.43}, "HSE06-D3(BJ)": {"highest_filled": -8.57, "lowest_empty": -1.24}}}}, "precursor_on_the_clean_surfaces": {"Ru(10-10)": {"cell": "0.92 nm², 64 atoms before the gas, 3×3 k-points and 510 eV", "doubts": ["Some of these results are doubtful; see the notes after them."], "whole_molecule": {"held_by": "5 bonds between its Ru and the face's Ru and 11 bonds between its C and the face's Ru", "shortest_distances_Å": {"its Ru to the face's Ru": 2.39, "its C to the face's Ru": 2.18}, "its_most_stretched_bond": "Ru–C, by 82%", "bader_charge_of_the_bound_molecule_e": -0.84, "binding_energy_eV": {"r²SCAN+rVV10": -3.8, "rev-vdW-DF2": -3.55, "optB88-vdW": -3.43, "spread": "0.37 eV (10%)"}, "vibrations": "calculated", "desorption": {"log10_prefactor_per_second_at_250_C": 17.8, "log10_rate_constant_per_second": {"r²SCAN+rVV10": [-29.3, -20.2, -14.2], "rev-vdW-DF2": [-26.3, -17.8, -12.1], "optB88-vdW": [-24.8, -16.6, -11.1], "spread": [4.5, 3.6, 3.1]}}}, "fastest_reaction_by_r²SCAN+rVV10_at_250_C": {"equation": "Ru(EtCp)₂ → C₁₄H₁₇Ru* + H*, by C–H scission", "doubts": ["Some of these results are doubtful; see the notes after them."], "sort": "scission of one of its C–H bonds", "lengths_at_its_top_Å": {"C–H, parting": 1.52}, "bader_charge_of_the_gas's_atoms_at_its_end_e": -1.18, "reaction_energy_eV": {"r²SCAN+rVV10": -4.17, "rev-vdW-DF2": -3.9, "optB88-vdW": -3.75, "spread": "0.42 eV (10%)"}, "vibrations": "calculated", "log10_prefactor_per_second_at_250_C": 13.2, "notes_on_the_results": {"doubts": ["On its path the molecule comes near its periodic image, so the values include that contact."]}}, "other_reactions": [{"equation": "Ru(EtCp)₂ → Ru(EtCp)* + EtCp*", "doubts": ["Some of these results are doubtful; see the notes after them."], "r²SCAN+rVV10": {"reaction_energy_eV": -3.98}, "notes_on_the_results": {"doubts": ["At 250 °C its product mostly falls back.", "One of its bonds parts where no saddle was located, so its saddle is that of another stage.", "Its saddle is very loose, or another motion's.", "On its path the molecule comes near its periodic image, so the values include that contact.", "Its reaction energy is that of a lower form of the product, to which no way was calculated."]}}], "notes_on_the_results": {"doubts": ["The bound molecule comes within 1.9 Å of its periodic image, so its energy includes that contact.", "The bound molecule has a bond far longer than in the gas (Ru–C, by 82%), so it's only loosely called whole. Its binding, and the barriers that count from it, are those of a molecule that has already opened or partly come apart.", "The program warned of the electronic state or energy of the bound molecule (uncompensated moments)."]}}, "SiOCH": {"cell": "1.45 nm², 109 atoms before the gas, 1×1 k-points and 540 eV", "whole_molecule": {"held_by": "no bond or hydrogen bond, going by distances", "shortest_distances_Å": {"its C to the face's H": 2.1}, "bader_charge_of_the_bound_molecule_e": 0.03, "binding_energy_eV": {"r²SCAN+rVV10": -0.84, "rev-vdW-DF2": -0.77, "optB88-vdW": -1.1, "HSE06-D3(BJ)": -0.97, "ωB97M-V": -0.9, "spread": "0.33 eV (39%)"}, "vibrations": "calculated", "desorption": {"log10_prefactor_per_second_at_250_C": 17.3, "log10_rate_constant_per_second": {"r²SCAN+rVV10": [8.6, 10.3, 11.4], "rev-vdW-DF2": [9.3, 10.9, 11.9], "optB88-vdW": [5.5, 7.8, 9.3], "HSE06-D3(BJ)": [7.0, 9.0, 10.3], "ωB97M-V": [7.8, 9.6, 10.8], "spread": [3.8, 3.1, 2.6]}}}, "fastest_reaction_by_r²SCAN+rVV10_at_250_C": {"equation": "O–H* + Ru(EtCp)₂ → O–Ru(EtCp)* + EtCpH", "doubts": ["Some of these results are doubtful; see the notes after them."], "sort": "exchange of its EtCp with the face's O–H", "lengths_at_its_top_Å": {"O–H, parting": 1.24, "H–C, forming": 1.35, "Ru–O, forming": 2.17}, "reaction_energy_with_the_by_product_in_the_gas_eV": {"r²SCAN+rVV10": 1.98, "rev-vdW-DF2": 1.89, "optB88-vdW": 1.57, "HSE06-D3(BJ)": 1.96, "ωB97M-V": 2.02, "spread": "0.45 eV (23%)"}, "desorption_barrier_of_the_by_product_eV": {"r²SCAN+rVV10": 1.73, "rev-vdW-DF2": 1.62, "optB88-vdW": 1.71, "HSE06-D3(BJ)": 1.57, "ωB97M-V": 1.57, "spread": "0.16 eV (9%)"}, "vibrations": "calculated", "log10_prefactor_per_second_at_250_C": 12.2, "notes_on_the_results": {"doubts": ["A stretch of its way has no located saddle, and a higher one may lie there."]}}}}, "inhibitor_on_the_clean_surfaces": {"Ru(10-10)": {"cell": "0.92 nm², 64 atoms before the gas, 3×3 k-points and 510 eV", "whole_molecule": {"held_by": "2 bonds between its S and the face's Ru", "shortest_distances_Å": {"its S to the face's Ru": 2.3}, "bader_charge_of_the_bound_molecule_e": -0.03, "binding_energy_eV": {"r²SCAN+rVV10": -2.3, "rev-vdW-DF2": -2.08, "optB88-vdW": -2.04, "spread": "0.26 eV (11%)"}, "vibrations": "calculated", "desorption": {"log10_prefactor_per_second_at_250_C": 18.4, "log10_rate_constant_per_second": {"r²SCAN+rVV10": [-8.5, -3.3, 0.1], "rev-vdW-DF2": [-5.8, -1.2, 1.9], "optB88-vdW": [-5.4, -0.8, 2.3], "spread": [3.1, 2.5, 2.2]}}}, "fastest_reaction_by_r²SCAN+rVV10_at_250_C": {"equation": "BuSH → SBu* + H*, by S–H scission", "doubts": ["Some of these results are doubtful; see the notes after them."], "sort": "scission of its S–H bond", "bader_charge_of_the_gas's_atoms_at_its_end_e": -0.54, "reaction_energy_eV": {"r²SCAN+rVV10": -3.37, "rev-vdW-DF2": -3.09, "optB88-vdW": -3.04, "spread": "0.33 eV (10%)"}, "vibrations": "calculated", "notes_on_the_results": {"doubts": ["No barrier was found on the path to its product, so its rate is an upper limit."]}}, "other_reactions": [{"equation": "BuSH → C₄H₉S* + H*, by C–H scission", "r²SCAN+rVV10": {"reaction_energy_eV": -2.49}}]}, "SiOCH": {"cell": "1.45 nm², 109 atoms before the gas, 1×1 k-points and 540 eV", "whole_molecule": {"held_by": "1 hydrogen bond between its S and the face's H and 1 hydrogen bond between its H and the face's O", "shortest_distances_Å": {"its S to the face's H": 2.22, "its H to the face's O": 2.27}, "bader_charge_of_the_bound_molecule_e": 0.06, "binding_energy_eV": {"r²SCAN+rVV10": -0.76, "rev-vdW-DF2": -0.75, "optB88-vdW": -0.96, "HSE06-D3(BJ)": -0.87, "ωB97M-V": -0.77, "spread": "0.21 eV (28%)"}, "vibrations": "calculated", "desorption": {"log10_prefactor_per_second_at_250_C": 16.9, "log10_rate_constant_per_second": {"r²SCAN+rVV10": [9.3, 10.8, 11.7], "rev-vdW-DF2": [9.4, 10.8, 11.8], "optB88-vdW": [6.8, 8.8, 10.1], "HSE06-D3(BJ)": [7.9, 9.6, 10.8], "ωB97M-V": [9.1, 10.6, 11.6], "spread": [2.6, 2.0, 1.7]}}}, "fastest_reaction_by_r²SCAN+rVV10_at_250_C": {"equation": "OH* + BuSH → SBu* + H₂O", "sort": "condensation of its S–H with the face's O–H group", "lengths_at_its_top_Å": {"S–H, parting": 1.76, "Si–O, parting": 1.8, "H–O, forming": 1.11, "Si–S, forming": 2.4}, "reaction_energy_with_the_by_product_in_the_gas_eV": {"r²SCAN+rVV10": 0.29, "rev-vdW-DF2": 0.25, "optB88-vdW": 0.14, "HSE06-D3(BJ)": 0.13, "ωB97M-V": 0.24, "spread": "0.16 eV (55%)"}, "desorption_barrier_of_the_by_product_eV": {"r²SCAN+rVV10": 0.32, "rev-vdW-DF2": 0.26, "optB88-vdW": 0.31, "HSE06-D3(BJ)": 0.26, "ωB97M-V": 0.28, "spread": "0.06 eV (19%)"}, "vibrations": "calculated and estimated", "log10_prefactor_per_second_at_250_C": 11.5}, "other_reactions": [{"equation": "BuSH → SBu* + H*, by S–H scission, opening one of the face's Si–O bonds", "r²SCAN+rVV10": {"reaction_energy_eV": -0.4}, "notes_on_the_results": {"doubts": ["At 250 °C its product mostly falls back."]}}]}}, "inhibitor_layers": {"Ru(10-10)": {"form": "a layer of C₄H₉S from BuSH, held by S–Ru bonds (BuSH → C₄H₉S* + ½ H₂)", "doubts": ["Some of these results are doubtful; see the notes after them."], "molecules_in_the_cell": 6, "molecules_per_nm2": 6.5, "height_Å": 7.5, "bonds_to_the_face": {"S–Ru": {"for_each_molecule": 3.0, "mean_Å": 2.38}}, "share_of_the_face_hidden_from_above": 1.0, "widest_opening_from_above_Å": 0.1, "widest_opening_with_one_missing_Å": 1.0, "energy_of_adding_the_first_eV": {"r²SCAN+rVV10": -2.8, "rev-vdW-DF2": -2.6, "optB88-vdW": -2.61, "spread": "0.20 eV (7%)"}, "loss_by_heat": {"equation": "C₄H₉S* → C₄H₉* + S*", "doubts": ["Some of these results are doubtful; see the notes after them."], "reaction_energy_eV": {"r²SCAN+rVV10": 0.09, "rev-vdW-DF2": 0.07, "optB88-vdW": 0.07, "spread": "0.02 eV"}, "vibrations": "calculated and estimated", "log10_rate_of_crossing_its_top_per_molecule_per_second": {"r²SCAN+rVV10": [4.5, 6.3, 7.5], "rev-vdW-DF2": [5.8, 7.3, 8.4], "optB88-vdW": [6.4, 7.8, 8.8], "spread": [1.9, 1.5, 1.3]}, "notes_on_the_results": {"doubts": ["By r²SCAN+rVV10 at 250 °C its product mostly falls back, so its rate of crossing is an upper limit on its decomposing by this path.", "A stretch of its way has no located saddle, and a higher one may lie there.", "One of its bonds parts where no saddle was located, so its saddle is that of another stage.", "In C₄H₉S* → C₄H₉* + S* nothing was followed to the gas. Its products lie where the path ended, which may be far above their lowest places. So the molecule may decompose nearly as fast as it crosses that top.", "The layer is crowded, in that its weakest molecule gains 1.6 eV less than a lone one in r²SCAN+rVV10. Any one molecule's loss can relieve that, so a fast loss may only thin the layer."]}}, "notes_on_the_results": {"doubts": ["The single point of the cell with 4 molecules lies 0.16 eV below its relaxation's last energy, so the two are in unlike electronic states.", "The program warned of the layer with a hole (unconfirmed state)."]}}, "SiOCH": {"no_layer": "No layer was built, since by r²SCAN+rVV10 the whole molecule leaves within a second even at 100 °C, and no reaction that was found would leave a lasting product within an hour at 1 kPa and up to 400 °C."}}, "precursor_on_a_full_layer": {"Ru(10-10)": {"note": "These take the layer as given, though r²SCAN+rVV10 doesn't show it to stay at 150 or 250 or 350 °C.", "cell": "0.92 nm², with 148 atoms in the slab and its layer, 3×3 k-points and a cutoff of 510 eV", "whole_molecule": {"held_by": "no bond or hydrogen bond, going by distances", "shortest_distances_Å": {"its Ru to an inhibitor's H": 3.2}, "height_of_its_Ru_above_the_undisturbed_layer's_highest_heavy_atom_Å": 3.6, "bader_charge_of_the_bound_molecule_e": 0.01, "binding_energy_eV": {"r²SCAN+rVV10": -0.61, "rev-vdW-DF2": -0.53, "optB88-vdW": -0.81, "spread": "0.28 eV (46%)"}, "vibrations": "estimated", "desorption": {"log10_rate_constant_per_second": {"r²SCAN+rVV10": [12.3, "at once", "at once"], "rev-vdW-DF2": ["at once", "at once", "at once"], "optB88-vdW": [9.9, 11.5, 12.6]}}}}}, "precursor_on_a_layer_with_one_molecule_missing": {"Ru(10-10)": {"note": "These take the layer as given, though r²SCAN+rVV10 doesn't show it to stay at 150 or 250 or 350 °C.", "cell": "0.92 nm², with 134 atoms in the slab and its layer, 3×3 k-points and a cutoff of 510 eV", "whole_molecule": {"held_by": "no bond or hydrogen bond, going by distances", "shortest_distances_Å": {"its H to an inhibitor's H": 2.17}, "height_of_its_Ru_above_the_undisturbed_layer's_highest_heavy_atom_Å": 2.5, "bader_charge_of_the_bound_molecule_e": 0.01, "binding_energy_eV": {"r²SCAN+rVV10": -0.79, "rev-vdW-DF2": -0.7, "optB88-vdW": -1.04, "spread": "0.34 eV (43%)"}, "vibrations": "estimated", "desorption": {"log10_prefactor_per_second_at_250_C": 18.2, "log10_rate_constant_per_second": {"r²SCAN+rVV10": [10.2, 11.8, 12.8], "rev-vdW-DF2": [11.2, 12.6, "at once"], "optB88-vdW": [7.1, 9.3, 10.7], "spread": [4.1, 3.3, null]}}}, "notes_on_the_results": {"doubts": ["The search met a form of the layer that lies 0.36 eV below the one that it was given, and its energies count from that."]}}}, "comparison": {"about": "These are calculated steps on ideal slabs, and no forecast of whether or where a film grows, even where the methods agree. A rule that we built on such steps called 22 of 50 published cases of selective deposition rightly (44%), where always saying “no selectivity” gets 25. What follows comes from the same states as the rates above. The precursor's uptake is how often an empty site gains it for at least a second. Where the bound molecule stays that long, every collision is assumed to count, less any that a calculated saddle before that state turns back. Otherwise it's the collisions times the chance of its likeliest reaction that leaves its central atom there. It has a range where a product can fall back or carry that atom off, or where the whole molecule, if it ignored its neighbours, would fill most sites but leaves within a second, as the further step that uses that state up takes a second or no time. Where r²SCAN+rVV10 has a by-product leave within that second, its calculated exit is the further step, and gives no range. By our own criterion the inhibitor stays where a lone molecule takes the layer's form within 100 s at 100 Pa, and then can't return to the gas within a second. A form that loses an H to a metal, or an acidic one to a bare metallic nitride's N or a metal's adsorbed O (whose hop to the metal is assumed), stays instead unless it's over 0.2 eV uphill in free energy, with that H adsorbed or gone as H₂ at 0.1 Pa, and always where we lack the H's energy. The layer is then taken to be complete, unless heat removes one of its molecules, or takes one over the top of a scission on a metal (other than a β hydrogen's), within a second, which may only thin it, and the precursor then has no rate. Nor has it where a form that wouldn't last crosses such a top, or loses one of two fragments other than H, sooner than it returns to the gas. Otherwise, where no form stays the surface is taken to be clean, though a few molecules may still break there, and where only another form does, whose layer wasn't calculated, the precursor has no rate. A layer is full by our own cut-off on what a further molecule gains, and a missing molecule's site is as it was before the inhibitor came. Further bonds, cross-links and reactions of a molecule's leftover ligands are left out, and only a few sorts of loss were searched. A form that has given off a by-product is assumed not to return, though on a hydroxylated oxide it might, by taking a neighbouring OH's proton.", "the_inhibitor's_fate": {"Ru(10-10)": {"r²SCAN+rVV10": ["thins or decomposes", "thins or decomposes", "thins or decomposes"], "rev-vdW-DF2": ["thins or decomposes", "thins or decomposes", "thins or decomposes"], "optB88-vdW": ["thins or decomposes", "thins or decomposes", "thins or decomposes"]}, "SiOCH": {"r²SCAN+rVV10": ["reacts too slowly to stay", "reacts too slowly to stay", "reacts too slowly to stay"], "rev-vdW-DF2": ["reacts too slowly to stay", "reacts too slowly to stay", "reacts too slowly to stay"], "optB88-vdW": ["reacts too slowly to stay", "reacts too slowly to stay", "reacts too slowly to stay"], "HSE06-D3(BJ)": ["reacts too slowly to stay", "reacts too slowly to stay", "reacts too slowly to stay"], "ωB97M-V": ["reacts too slowly to stay", "reacts too slowly to stay", "reacts too slowly to stay"]}}, "log10_of_the_precursor's_uptake_on_Ru(10-10)_over_that_on_SiOCH": {"without the inhibitor": {"r²SCAN+rVV10": ["18.8 to 22.8", 18.6, 15.6], "rev-vdW-DF2": ["19.1 to 22.0", 17.8, 15.0], "optB88-vdW": ["14.4 to 18.1", 14.7, 12.4], "spread": [4.7, 3.9, 3.2]}}, "at_250_C": {"the inhibitor": "By r²SCAN+rVV10, on Ru(10-10) the inhibitor thins or decomposes, and on SiOCH it reacts too slowly to stay. On Ru(10-10) heat breaks up a better-held molecule of the layer in very roughly 10^-6 s (C₄H₉S* → C₄H₉* + S*, +0.1 eV), though its fragments may rejoin. What that leaves can differ from the calculated gap.", "without the inhibitor": "By r²SCAN+rVV10, on Ru(10-10) the precursor binds by 3.8 eV and stays, and is assumed to be taken up at every collision, which is an upper limit, as any barrier on its way in is left out. On Ru(10-10) its bound state already has a bond far longer than in the gas, and so is partly reacted. On SiOCH the precursor is taken up by reacting (O–H* + Ru(EtCp)₂ → O–Ru(EtCp)* + EtCpH), at under 10^-10 s⁻¹. On SiOCH part of that reaction's way has no calculated top, so the rate may be too high. Its calculated uptake is at least tenfold faster on Ru(10-10) by all 3 methods."}}, "run_times": {"about": "Measured hours of all the calculations that this pair draws on, most of which other records share. A card is a GPU.", "programs": ["dft", "dft", "PET-MAD-S 1.6.0", "simple-dftd3 1.7"], "r²SCAN+rVV10": {"core_hours": 3167.85, "card_hours": 0.04}, "rev-vdW-DF2": {"core_hours": 129.81}, "optB88-vdW": {"core_hours": 106.7}, "HSE06-D3(BJ)": {"core_hours": 0.17, "card_hours": 0.06}, "ωB97M-V": {"core_hours": 0.43, "card_hours": 0.14}, "searches, and other runs": {"core_hours": 431.91, "card_hours": 0.17}}}